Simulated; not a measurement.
{"material": "amorphous Si₀.₇Nd₀.₃O₁.₈₅ on 4H-SiC", "family": "amorphous insulators on GaN and silicon carbide", "design": {"channel": "4H-SiC", "host": "Si", "guest": "Nd", "share": 0.3, "nitrogen": 0}, "what": "one periodic stack of amorphous Si₀.₇Nd₀.₃O₁.₈₅ and 4H-SiC(0001), with two interfaces", "formula": "Nd10C120H24O75Si144", "method": "Quenched from the melt with the learned potential PET-MAD, and partly relaxed in r²SCAN (our DFT code) with the channel's inner planes held. The barriers use this stack's line-up, HSE06 edges for the channel, and dielectric-dependent PBE0 edges for the vibrating glass. The channel is two mirrored halves, whose backs are capped with hydrogen and face each other across a gap.", "check_against_measurements": {"summary": "Barriers for holes were compared with 18 photoemission values from three groups, mostly of simple oxides on GaN. A change of insulator within one group's values was 0.63 eV off, against 1.03 eV for predicting no change, but among the metal oxides alone it was hardly better than predicting no change. Barriers for electrons failed the same check (1.6 eV off, no better than no change), and oxynitrides, the interface's own dipole and the other properties are unchecked.", "properties": {"barrier for holes": {"bar": "missed, with an error in a change of 0.63 eV, where 0.5 was allowed and predicting no change gives 1.03", "least_change_taken_as_resolved": "0.65 eV"}}, "failed": {"barrier for electrons": "an error in a change of 1.63 eV, against a bar of 0.50 and 1.60 for predicting no change"}}, "known_limit": "Against 12 measured cases on GaN and SiC, ten of this method's conduction edges were within about 0.8 eV, as often high as low. MgO's was about 3 eV too low, and that of an oxide of Al and Ti 1.5 eV too high. So a change in the barrier for electrons between insulators was no better than predicting none. Where our DFT code holds a lanthanide's 4f shell in the core, it uses pslibrary's PAW files with an added f projector. That projector was set by agreement with VASP, so a repeat in VASP isn't wholly independent.", "caveats": ["The learned potential treated Nd as La. DFT has Nd with its 4f shell in the core, so the edges leave out any 4f levels.", "By our own rule, a cell is partly crystallised if its cations' strongest Bragg peak is over half a perfect crystal's. Glassy ones have 0.15 to 0.4 of it, and some lie between.", "The hybrid's gaps of these glasses can miss those of real films by about 2 eV either way. Silica's is 9.9 eV against a measured 8.9 (Afanas'ev and Stesmans, 2000), and MgO's barriers on GaN are 2.3 eV for holes and 0.1 for electrons, against a measured 1.2 and 2.8 (Supardan and colleagues, 2019)."], "against_photoemission": "This very pair wasn't compared. In the check's SiO₂ on 4H-SiC, the insulator's conduction edge over the channel's valence edge is 0.13 eV above one group's measured value, and the barrier for holes is 0.88 eV above one group's measured value. This design may miss by another amount.", "quench_ps": 13.8, "partly_crystallised": false, "strongest_bragg_peak_of_the_cations": 0.215, "barriers_ev": {"electrons": 2.474, "holes": 2.182}, "r2scan_gap_at_one_k_point_ev": 1.624, "largest_force_left_ev_angstrom": 0.113, "structure_from_learned_potential": {"lattice_angstrom": [[9.228, 5.328, 0.0], [-9.228, 5.328, 0.0], [0.0, 0.0, 46.385]], "sites_fractional": [["Si", 0.997, 0.5017, 0.5899], ["Si", 0.1595, 0.8342, 0.5947], ["Si", 0.0017, 0.0071, 0.5912], ["Si", 0.1652, 0.3315, 0.5914], ["Si", 0.3359, 0.6706, 0.5918], ["Si", 0.335, 0.1707, 0.59], ["Si", 0.5015, 0.5002, 0.5908], ["Si", 0.6647, 0.838, 0.5894], ["Si", 0.4967, 0.9977, 0.5908], ["Si", 0.6732, 0.3376, 0.5903], ["Si", 0.8294, 0.666, 0.5892], ["Si", 0.8306, 0.1688, 0.59], ["C", 0.1673, 0.6706, 0.5793], ["C", 0.3289, 0.9978, 0.5788], ["C", 0.1674, 0.1689, 0.5765], ["C", 0.3328, 0.5006, 0.579], ["C", 0.4979, 0.8344, 0.576], ["C", 0.5038, 0.3361, 0.5771], ["C", 0.6645, 0.6694, 0.577], ["C", 0.8338, 0.0029, 0.5773], ["C", 0.6629, 0.1655, 0.5772], ["C", 0.834, 0.5035, 0.5754], ["C", 0.9979, 0.836, 0.5788], ["C", 0.9999, 0.3347, 0.5774], ["Si", 0.1672, 0.6684, 0.5374], ["Si", 0.3319, 0.9987, 0.5372], ["Si", 0.1666, 0.1671, 0.5363], ["Si", 0.3331, 0.5, 0.5371], ["Si", 0.4993, 0.8335, 0.536], ["Si", 0.5008, 0.3339, 0.5365], ["Si", 0.6661, 0.6669, 0.5362], ["Si", 0.8336, 0.0006, 0.5364], ["Si", 0.6656, 0.1661, 0.5365], ["Si", 0.8332, 0.5004, 0.5357], ["Si", 0.0004, 0.8341, 0.5371], ["Si", 0.0001, 0.3334, 0.5366], ["C", 0.1667, 0.5, 0.5231], ["C", 0.3333, 0.8333, 0.5231], ["C", 0.1667, 1.0, 0.5231], ["C", 0.3333, 0.3333, 0.5231], ["C", 0.5, 0.6667, 0.5231], ["C", 0.5, 0.1667, 0.5231], ["C", 0.6667, 0.5, 0.5231], ["C", 0.8333, 0.8333, 0.5231], ["C", 0.6667, 1.0, 0.5231], ["C", 0.8333, 0.3333, 0.5231], ["C", 0.0, 0.6667, 0.5231], ["C", 0.0, 0.1667, 0.5231], ["Si", 0.1667, 0.5, 0.4822], ["Si", 0.3333, 0.8333, 0.4822], ["Si", 0.1667, 1.0, 0.4822], ["Si", 0.3333, 0.3333, 0.4822], ["Si", 0.5, 0.6667, 0.4822], ["Si", 0.5, 0.1667, 0.4822], ["Si", 0.6667, 0.5, 0.4822], ["Si", 0.8333, 0.8333, 0.4822], ["Si", 0.6667, 1.0, 0.4822], ["Si", 0.8333, 0.3333, 0.4822], ["Si", 0.0, 0.6667, 0.4822], ["Si", 0.0, 0.1667, 0.4822], ["C", 0.1667, 0.6667, 0.4686], ["C", 0.3333, 0.0, 0.4686], ["C", 0.1667, 0.1667, 0.4686], ["C", 0.3333, 0.5, 0.4686], ["C", 0.5, 0.8333, 0.4686], ["C", 0.5, 0.3333, 0.4686], ["C", 0.6667, 0.6667, 0.4686], ["C", 0.8333, 0.0, 0.4686], ["C", 0.6667, 0.1667, 0.4686], ["C", 0.8333, 0.5, 0.4686], ["C", 0.0, 0.8333, 0.4686], ["C", 0.0, 0.3333, 0.4686], ["Si", 0.1667, 0.6667, 0.4279], ["Si", 0.3333, 0.0, 0.4279], ["Si", 0.1667, 0.1667, 0.4279], ["Si", 0.3333, 0.5, 0.4279], ["Si", 0.5, 0.8333, 0.4279], ["Si", 0.5, 0.3333, 0.4279], ["Si", 0.6667, 0.6667, 0.4279], ["Si", 0.8333, 0.0, 0.4279], ["Si", 0.6667, 0.1667, 0.4279], ["Si", 0.8333, 0.5, 0.4279], ["Si", 0.0, 0.8333, 0.4279], ["Si", 0.0, 0.3333, 0.4279], ["C", 1.0, 0.5, 0.4145], ["C", 0.1667, 0.8333, 0.4145], ["C", 0.0, 0.0, 0.4145], ["C", 0.1667, 0.3333, 0.4145], ["C", 0.3333, 0.6667, 0.4145], ["C", 0.3333, 0.1667, 0.4145], ["C", 0.5, 0.5, 0.4145], ["C", 0.6667, 0.8333, 0.4145], ["C", 0.5, 1.0, 0.4145], ["C", 0.6667, 0.3333, 0.4145], ["C", 0.8333, 0.6667, 0.4145], ["C", 0.8333, 0.1667, 0.4145], ["Si", 1.0, 0.5, 0.3737], ["Si", 0.1667, 0.8333, 0.3737], ["Si", 0.0, 0.0, 0.3737], ["Si", 0.1667, 0.3333, 0.3737], ["Si", 0.3333, 0.6667, 0.3737], ["Si", 0.3333, 0.1667, 0.3737], ["Si", 0.5, 0.5, 0.3737], ["Si", 0.6667, 0.8333, 0.3737], ["Si", 0.5, 1.0, 0.3737], ["Si", 0.6667, 0.3333, 0.3737], ["Si", 0.8333, 0.6667, 0.3737], ["Si", 0.8333, 0.1667, 0.3737], ["C", 0.1667, 0.6667, 0.3601], ["C", 0.3333, 0.0, 0.3601], ["C", 0.1667, 0.1667, 0.3601], ["C", 0.3333, 0.5, 0.3601], ["C", 0.5, 0.8333, 0.3601], ["C", 0.5, 0.3333, 0.3601], ["C", 0.6667, 0.6667, 0.3601], ["C", 0.8333, 0.0, 0.3601], ["C", 0.6667, 0.1667, 0.3601], ["C", 0.8333, 0.5, 0.3601], ["C", 0.0, 0.8333, 0.3601], ["C", 0.0, 0.3333, 0.3601], ["H", 0.1667, 0.6667, 0.337], ["H", 0.3333, 0.0, 0.337], ["H", 0.1667, 0.1667, 0.337], ["H", 0.3333, 0.5, 0.337], ["H", 0.5, 0.8333, 0.337], ["H", 0.5, 0.3333, 0.337], ["H", 0.6667, 0.6667, 0.337], ["H", 0.8333, 0.0, 0.337], ["H", 0.6667, 0.1667, 0.337], ["H", 0.8333, 0.5, 0.337], ["H", 0.0, 0.8333, 0.337], ["H", 0.0, 0.3333, 0.337], ["Si", 0.0, 0.503, 0.9989], ["Si", 0.1719, 0.8398, 0.0021], ["Si", 0.0063, 0.9972, 0.9991], ["Si", 0.1703, 0.3328, 0.9991], ["Si", 0.3301, 0.6659, 0.9994], ["Si", 0.3386, 0.1684, 0.0006], ["Si", 0.5034, 0.5035, 0.9993], ["Si", 0.6633, 0.8263, 0.9975], ["Si", 0.5009, 0.9988, 0.001], ["Si", 0.6689, 0.3367, 0.001], ["Si", 0.8466, 0.6767, 0.9993], ["Si", 0.8367, 0.1677, 0.007], ["C", 0.1653, 0.6672, 0.0136], ["C", 0.3398, 0.0038, 0.015], ["C", 0.1698, 0.1664, 0.0128], ["C", 0.3351, 0.5009, 0.0131], ["C", 0.5019, 0.8329, 0.0126], ["C", 0.5026, 0.3368, 0.0137], ["C", 0.6725, 0.6687, 0.0126], ["C", 0.8341, 0.9977, 0.0109], ["C", 0.6689, 0.1676, 0.014], ["C", 0.8349, 0.5027, 0.0128], ["C", 0.0052, 0.8371, 0.0157], ["C", 0.003, 0.3362, 0.013], ["Si", 0.166, 0.6665, 0.0542], ["Si", 0.3341, 0.0005, 0.055], ["Si", 0.1678, 0.1664, 0.0539], ["Si", 0.3339, 0.5001, 0.0539], ["Si", 0.5, 0.8326, 0.0539], ["Si", 0.5002, 0.3346, 0.0544], ["Si", 0.6675, 0.6669, 0.0537], ["Si", 0.8331, 0.9983, 0.0542], ["Si", 0.6665, 0.1668, 0.0553], ["Si", 0.8337, 0.5014, 0.054], ["Si", 0.0009, 0.8339, 0.0551], ["Si", 0.0012, 0.3348, 0.0548], ["C", 0.1667, 0.5, 0.0677], ["C", 0.3333, 0.8333, 0.0677], ["C", 0.1667, 1.0, 0.0677], ["C", 0.3333, 0.3333, 0.0677], ["C", 0.5, 0.6667, 0.0677], ["C", 0.5, 0.1667, 0.0677], ["C", 0.6667, 0.5, 0.0677], ["C", 0.8333, 0.8333, 0.0677], ["C", 0.6667, 1.0, 0.0677], ["C", 0.8333, 0.3333, 0.0677], ["C", 0.0, 0.6667, 0.0677], ["C", 0.0, 0.1667, 0.0677], ["Si", 0.1667, 0.5, 0.1086], ["Si", 0.3333, 0.8333, 0.1086], ["Si", 0.1667, 1.0, 0.1086], ["Si", 0.3333, 0.3333, 0.1086], ["Si", 0.5, 0.6667, 0.1086], ["Si", 0.5, 0.1667, 0.1086], ["Si", 0.6667, 0.5, 0.1086], ["Si", 0.8333, 0.8333, 0.1086], ["Si", 0.6667, 1.0, 0.1086], ["Si", 0.8333, 0.3333, 0.1086], ["Si", 0.0, 0.6667, 0.1086], ["Si", 0.0, 0.1667, 0.1086], ["C", 0.1667, 0.6667, 0.1222], ["C", 0.3333, 0.0, 0.1222], ["C", 0.1667, 0.1667, 0.1222], ["C", 0.3333, 0.5, 0.1222], ["C", 0.5, 0.8333, 0.1222], ["C", 0.5, 0.3333, 0.1222], ["C", 0.6667, 0.6667, 0.1222], ["C", 0.8333, 0.0, 0.1222], ["C", 0.6667, 0.1667, 0.1222], ["C", 0.8333, 0.5, 0.1222], ["C", 0.0, 0.8333, 0.1222], ["C", 0.0, 0.3333, 0.1222], ["Si", 0.1667, 0.6667, 0.1629], ["Si", 0.3333, 0.0, 0.1629], ["Si", 0.1667, 0.1667, 0.1629], ["Si", 0.3333, 0.5, 0.1629], ["Si", 0.5, 0.8333, 0.1629], ["Si", 0.5, 0.3333, 0.1629], ["Si", 0.6667, 0.6667, 0.1629], ["Si", 0.8333, 0.0, 0.1629], ["Si", 0.6667, 0.1667, 0.1629], ["Si", 0.8333, 0.5, 0.1629], ["Si", 0.0, 0.8333, 0.1629], ["Si", 0.0, 0.3333, 0.1629], ["C", 1.0, 0.5, 0.1763], ["C", 0.1667, 0.8333, 0.1763], ["C", 0.0, 0.0, 0.1763], ["C", 0.1667, 0.3333, 0.1763], ["C", 0.3333, 0.6667, 0.1763], ["C", 0.3333, 0.1667, 0.1763], ["C", 0.5, 0.5, 0.1763], ["C", 0.6667, 0.8333, 0.1763], ["C", 0.5, 1.0, 0.1763], ["C", 0.6667, 0.3333, 0.1763], ["C", 0.8333, 0.6667, 0.1763], ["C", 0.8333, 0.1667, 0.1763], ["Si", 1.0, 0.5, 0.2171], ["Si", 0.1667, 0.8333, 0.2171], ["Si", 0.0, 0.0, 0.2171], ["Si", 0.1667, 0.3333, 0.2171], ["Si", 0.3333, 0.6667, 0.2171], ["Si", 0.3333, 0.1667, 0.2171], ["Si", 0.5, 0.5, 0.2171], ["Si", 0.6667, 0.8333, 0.2171], ["Si", 0.5, 1.0, 0.2171], ["Si", 0.6667, 0.3333, 0.2171], ["Si", 0.8333, 0.6667, 0.2171], ["Si", 0.8333, 0.1667, 0.2171], ["C", 0.1667, 0.6667, 0.2307], ["C", 0.3333, 0.0, 0.2307], ["C", 0.1667, 0.1667, 0.2307], ["C", 0.3333, 0.5, 0.2307], ["C", 0.5, 0.8333, 0.2307], ["C", 0.5, 0.3333, 0.2307], ["C", 0.6667, 0.6667, 0.2307], ["C", 0.8333, 0.0, 0.2307], ["C", 0.6667, 0.1667, 0.2307], ["C", 0.8333, 0.5, 0.2307], ["C", 0.0, 0.8333, 0.2307], ["C", 0.0, 0.3333, 0.2307], ["H", 0.1667, 0.6667, 0.2538], ["H", 0.3333, 0.0, 0.2538], ["H", 0.1667, 0.1667, 0.2538], ["H", 0.3333, 0.5, 0.2538], ["H", 0.5, 0.8333, 0.2538], ["H", 0.5, 0.3333, 0.2538], ["H", 0.6667, 0.6667, 0.2538], ["H", 0.8333, 0.0, 0.2538], ["H", 0.6667, 0.1667, 0.2538], ["H", 0.8333, 0.5, 0.2538], ["H", 0.0, 0.8333, 0.2538], ["H", 0.0, 0.3333, 0.2538], ["Si", 0.4138, 0.2768, 0.7364], ["O", 0.8111, 0.6463, 0.6247], ["O", 0.0575, 0.7208, 0.9271], ["Si", 0.7479, 0.5531, 0.9015], ["O", 0.8204, 0.439, 0.822], ["Nd", 0.7693, 0.4431, 0.7182], ["O", 0.1761, 0.0214, 0.8644], ["O", 0.1815, 0.868, 0.9676], ["O", 0.469, 0.167, 0.8633], ["Si", 0.0964, 0.1718, 0.6478], ["O", 0.6523, 0.3093, 0.966], ["O", 0.5904, 0.4145, 0.8922], ["O", 0.5177, 0.8365, 0.6752], ["O", 0.3198, 0.9298, 0.8325], ["O", 0.9564, 0.8488, 0.6752], ["O", 0.0717, 0.1751, 0.8958], ["O", 0.7737, 0.9144, 0.7002], ["O", 0.3821, 0.8098, 0.8758], ["O", 0.7575, 0.6631, 0.7155], ["O", 0.1241, 0.8636, 0.7788], ["O", 0.6442, 0.787, 0.7816], ["Si", 0.6649, 0.576, 0.6458], ["O", 0.4918, 0.9755, 0.6269], ["O", 0.3198, 0.6702, 0.9653], ["Si", 0.9966, 0.7981, 0.7546], ["O", 0.1603, 0.3237, 0.965], ["O", 0.4823, 0.2273, 0.7098], ["O", 0.981, 0.502, 0.6244], ["O", 0.4055, 0.8041, 0.7787], ["O", 0.7494, 0.2974, 0.7616], ["Nd", 0.1186, 0.0823, 0.7884], ["Si", 0.5094, 0.169, 0.953], ["Si", 0.1513, 0.0838, 0.8954], ["O", 0.0152, 0.9451, 0.7398], ["Si", 0.7657, 0.7484, 0.7953], ["O", 0.3676, 0.1723, 0.9653], ["Si", 0.8531, 0.4767, 0.6481], ["O", 0.693, 0.6058, 0.8149], ["O", 0.4512, 0.6375, 0.9199], ["Nd", 0.3255, 0.782, 0.9232], ["O", 0.9751, 0.6226, 0.6685], ["Nd", 0.3249, 0.9133, 0.7353], ["O", 0.9028, 0.8859, 0.8097], ["Nd", 0.2263, 0.3912, 0.9201], ["O", 0.1402, 0.8383, 0.6306], ["O", 0.8454, 0.6443, 0.8752], ["Nd", 0.6211, 0.3577, 0.7998], ["O", 0.5279, 0.9073, 0.7256], ["Nd", 0.3989, 0.1163, 0.6641], ["O", 0.8896, 0.7046, 0.9653], ["Si", 0.5787, 0.6544, 0.9408], ["O", 0.5033, 0.0197, 0.9653], ["Si", 0.7946, 0.1718, 0.7586], ["O", 0.3016, 0.3362, 0.7287], ["O", 0.1592, 0.3148, 0.6268], ["O", 0.3347, 0.1359, 0.7573], ["O", 0.8546, 0.3537, 0.6697], ["Nd", 0.9444, 0.6608, 0.8327], ["Si", 0.4807, 0.2451, 0.8938], ["O", 0.3637, 0.6937, 0.6271], ["Si", 0.2784, 0.6367, 0.7915], ["O", 0.1037, 0.9576, 0.9189], ["O", 0.3389, 0.18, 0.6243], ["Nd", 0.0321, 0.1614, 0.718], ["Si", 0.0727, 0.7966, 0.6647], ["O", 0.9515, 0.1836, 0.7664], ["O", 0.3224, 0.2198, 0.9028], ["O", 0.2636, 0.6532, 0.7295], ["O", 0.012, 0.0311, 0.6263], ["O", 0.3415, 0.5355, 0.7818], ["Si", 0.5072, 0.8357, 0.6409], ["O", 0.8229, 0.1699, 0.6249], ["O", 0.7046, 0.476, 0.6662], ["O", 0.825, 0.474, 0.9187], ["O", 0.6496, 0.8471, 0.6245], ["O", 0.1202, 0.5856, 0.7773], ["O", 0.7056, 0.6506, 0.9223], ["O", 0.5424, 0.8809, 0.8266], ["O", 0.1916, 0.1623, 0.6733], ["O", 0.7777, 0.1194, 0.7245], ["Si", 0.5731, 0.8865, 0.7921], ["O", 0.2184, 0.887, 0.6845], ["Si", 0.0998, 0.5743, 0.7415], ["O", 0.7043, 0.3513, 0.6248], ["O", 0.0065, 0.973, 0.9649], ["Si", 0.9889, 0.5468, 0.9308], ["O", 0.1097, 0.5249, 0.9139], ["O", 0.9692, 0.1825, 0.6683], ["O", 0.5203, 0.5036, 0.6263], ["O", 0.9885, 0.4259, 0.7271], ["Nd", 0.4576, 0.5995, 0.7391], ["Si", 0.6501, 0.9675, 0.7005], ["O", 0.987, 0.4925, 0.9641], ["Si", 0.3827, 0.8227, 0.842], ["O", 0.6825, 0.0907, 0.675], ["Si", 0.796, 0.7792, 0.6903], ["O", 0.669, 0.0477, 0.7806], ["O", 0.2687, 0.6679, 0.8257], ["O", 0.033, 0.6886, 0.7351], ["O", 0.8381, 0.6951, 0.7695], ["O", 0.5532, 0.4192, 0.7514], ["O", 0.3259, 0.1745, 0.8182], ["Si", 0.8308, 0.2004, 0.6587], ["O", 0.5097, 0.5144, 0.9639], ["Si", 0.0395, 0.8478, 0.9476], ["Si", 0.3206, 0.0738, 0.8442], ["O", 0.6662, 0.6953, 0.6665], ["O", 0.6476, 0.8007, 0.9623], ["O", 0.5178, 0.1595, 0.9187]]}, "structure_after_r2scan": {"lattice_angstrom": [[9.228, 5.328, 0.0], [-9.228, 5.328, 0.0], [0.0, 0.0, 46.385]], "sites_fractional": [["Si", 0.9956, 0.4987, 0.5901], ["Si", 0.158, 0.832, 0.5947], ["Si", 0.9998, 0.0043, 0.5911], ["Si", 0.1633, 0.3284, 0.5918], ["Si", 0.3339, 0.6678, 0.5915], ["Si", 0.3342, 0.169, 0.5901], ["Si", 0.5, 0.4976, 0.5906], ["Si", 0.6632, 0.8355, 0.5895], ["Si", 0.495, 0.9957, 0.5909], ["Si", 0.6719, 0.3355, 0.5901], ["Si", 0.8277, 0.6637, 0.5892], ["Si", 0.8291, 0.1661, 0.5903], ["C", 0.1655, 0.6683, 0.5794], ["C", 0.3277, 0.9961, 0.5789], ["C", 0.1662, 0.1667, 0.5766], ["C", 0.3308, 0.4979, 0.5791], ["C", 0.4966, 0.8326, 0.576], ["C", 0.5026, 0.3341, 0.5769], ["C", 0.6633, 0.6676, 0.5769], ["C", 0.8323, 0.0008, 0.5773], ["C", 0.6618, 0.1634, 0.5773], ["C", 0.8333, 0.502, 0.5754], ["C", 0.9964, 0.8337, 0.5788], ["C", 0.9986, 0.3323, 0.5777], ["Si", 0.1668, 0.6679, 0.5375], ["Si", 0.3317, 0.9983, 0.5373], ["Si", 0.1664, 0.1668, 0.5365], ["Si", 0.3326, 0.4993, 0.5372], ["Si", 0.4992, 0.8333, 0.5361], ["Si", 0.5008, 0.3336, 0.5365], ["Si", 0.6659, 0.6667, 0.5363], ["Si", 0.8334, 0.0002, 0.5366], ["Si", 0.6653, 0.1657, 0.5366], ["Si", 0.8332, 0.5002, 0.5358], ["Si", 1.0, 0.8336, 0.5372], ["Si", 0.9999, 0.3329, 0.5368], ["C", 0.1667, 0.5, 0.5231], ["C", 0.3333, 0.8333, 0.5231], ["C", 0.1667, 1.0, 0.5231], ["C", 0.3333, 0.3333, 0.5231], ["C", 0.5, 0.6667, 0.5231], ["C", 0.5, 0.1667, 0.5231], ["C", 0.6667, 0.5, 0.5231], ["C", 0.8333, 0.8333, 0.5231], ["C", 0.6667, 1.0, 0.5231], ["C", 0.8333, 0.3333, 0.5231], ["C", 0.0, 0.6667, 0.5231], ["C", 0.0, 0.1667, 0.5231], ["Si", 0.1667, 0.5, 0.4822], ["Si", 0.3333, 0.8333, 0.4822], ["Si", 0.1667, 1.0, 0.4822], ["Si", 0.3333, 0.3333, 0.4822], ["Si", 0.5, 0.6667, 0.4822], ["Si", 0.5, 0.1667, 0.4822], ["Si", 0.6667, 0.5, 0.4822], ["Si", 0.8333, 0.8333, 0.4822], ["Si", 0.6667, 1.0, 0.4822], ["Si", 0.8333, 0.3333, 0.4822], ["Si", 0.0, 0.6667, 0.4822], ["Si", 0.0, 0.1667, 0.4822], ["C", 0.1667, 0.6667, 0.4686], ["C", 0.3333, 0.0, 0.4686], ["C", 0.1667, 0.1667, 0.4686], ["C", 0.3333, 0.5, 0.4686], ["C", 0.5, 0.8333, 0.4686], ["C", 0.5, 0.3333, 0.4686], ["C", 0.6667, 0.6667, 0.4686], ["C", 0.8333, 0.0, 0.4686], ["C", 0.6667, 0.1667, 0.4686], ["C", 0.8333, 0.5, 0.4686], ["C", 0.0, 0.8333, 0.4686], ["C", 0.0, 0.3333, 0.4686], ["Si", 0.1667, 0.6667, 0.4279], ["Si", 0.3333, 0.0, 0.4279], ["Si", 0.1667, 0.1667, 0.4279], ["Si", 0.3333, 0.5, 0.4279], ["Si", 0.5, 0.8333, 0.4279], ["Si", 0.5, 0.3333, 0.4279], ["Si", 0.6667, 0.6667, 0.4279], ["Si", 0.8333, 0.0, 0.4279], ["Si", 0.6667, 0.1667, 0.4279], ["Si", 0.8333, 0.5, 0.4279], ["Si", 0.0, 0.8333, 0.4279], ["Si", 0.0, 0.3333, 0.4279], ["C", 1.0, 0.5, 0.4145], ["C", 0.1667, 0.8333, 0.4145], ["C", 0.0, 0.0, 0.4145], ["C", 0.1667, 0.3333, 0.4145], ["C", 0.3333, 0.6667, 0.4145], ["C", 0.3333, 0.1667, 0.4145], ["C", 0.5, 0.5, 0.4145], ["C", 0.6667, 0.8333, 0.4145], ["C", 0.5, 1.0, 0.4145], ["C", 0.6667, 0.3333, 0.4145], ["C", 0.8333, 0.6667, 0.4145], ["C", 0.8333, 0.1667, 0.4145], ["Si", 1.0, 0.5, 0.3737], ["Si", 0.1667, 0.8333, 0.3737], ["Si", 0.0, 0.0, 0.3737], ["Si", 0.1667, 0.3333, 0.3737], ["Si", 0.3333, 0.6667, 0.3737], ["Si", 0.3333, 0.1667, 0.3737], ["Si", 0.5, 0.5, 0.3737], ["Si", 0.6667, 0.8333, 0.3737], ["Si", 0.5, 1.0, 0.3737], ["Si", 0.6667, 0.3333, 0.3737], ["Si", 0.8333, 0.6667, 0.3737], ["Si", 0.8333, 0.1667, 0.3737], ["C", 0.1667, 0.6667, 0.3601], ["C", 0.3333, 0.0, 0.3601], ["C", 0.1667, 0.1667, 0.3601], ["C", 0.3333, 0.5, 0.3601], ["C", 0.5, 0.8333, 0.3601], ["C", 0.5, 0.3333, 0.3601], ["C", 0.6667, 0.6667, 0.3601], ["C", 0.8333, 0.0, 0.3601], ["C", 0.6667, 0.1667, 0.3601], ["C", 0.8333, 0.5, 0.3601], ["C", 0.0, 0.8333, 0.3601], ["C", 0.0, 0.3333, 0.3601], ["H", 0.1667, 0.6667, 0.337], ["H", 0.3333, 0.0, 0.337], ["H", 0.1667, 0.1667, 0.337], ["H", 0.3333, 0.5, 0.337], ["H", 0.5, 0.8333, 0.337], ["H", 0.5, 0.3333, 0.337], ["H", 0.6667, 0.6667, 0.337], ["H", 0.8333, 0.0, 0.337], ["H", 0.6667, 0.1667, 0.337], ["H", 0.8333, 0.5, 0.337], ["H", 0.0, 0.8333, 0.337], ["H", 0.0, 0.3333, 0.337], ["Si", 0.999, 0.5011, 0.9989], ["Si", 0.1715, 0.8383, 0.0018], ["Si", 0.006, 0.9966, 0.9989], ["Si", 0.1698, 0.3316, 0.9988], ["Si", 0.3296, 0.6641, 0.9993], ["Si", 0.3381, 0.1668, 0.0002], ["Si", 0.5032, 0.5018, 0.9991], ["Si", 0.6622, 0.8238, 0.9971], ["Si", 0.4999, 0.9966, 0.0007], ["Si", 0.668, 0.3346, 0.0004], ["Si", 0.8457, 0.6751, 0.999], ["Si", 0.8361, 0.1667, 0.0065], ["C", 0.1647, 0.666, 0.0135], ["C", 0.3391, 0.0021, 0.0148], ["C", 0.1695, 0.1654, 0.0127], ["C", 0.3351, 0.4995, 0.013], ["C", 0.5017, 0.8317, 0.0125], ["C", 0.5023, 0.3353, 0.0135], ["C", 0.6721, 0.6672, 0.0125], ["C", 0.8333, 0.9962, 0.0105], ["C", 0.6683, 0.166, 0.0138], ["C", 0.8338, 0.501, 0.0126], ["C", 0.0047, 0.8358, 0.0155], ["C", 0.0027, 0.335, 0.0131], ["Si", 0.1656, 0.6663, 0.054], ["Si", 0.3339, 0.0001, 0.0548], ["Si", 0.1679, 0.1661, 0.0537], ["Si", 0.3339, 0.4996, 0.0536], ["Si", 0.5, 0.8324, 0.0537], ["Si", 0.5002, 0.3345, 0.0541], ["Si", 0.6674, 0.6666, 0.0535], ["Si", 0.8329, 0.9982, 0.0541], ["Si", 0.6664, 0.1665, 0.0551], ["Si", 0.8332, 0.501, 0.0538], ["Si", 0.0009, 0.8337, 0.0548], ["Si", 0.0011, 0.3345, 0.0546], ["C", 0.1667, 0.5, 0.0677], ["C", 0.3333, 0.8333, 0.0677], ["C", 0.1667, 1.0, 0.0677], ["C", 0.3333, 0.3333, 0.0677], ["C", 0.5, 0.6667, 0.0677], ["C", 0.5, 0.1667, 0.0677], ["C", 0.6667, 0.5, 0.0677], ["C", 0.8333, 0.8333, 0.0677], ["C", 0.6667, 1.0, 0.0677], ["C", 0.8333, 0.3333, 0.0677], ["C", 0.0, 0.6667, 0.0677], ["C", 0.0, 0.1667, 0.0677], ["Si", 0.1667, 0.5, 0.1086], ["Si", 0.3333, 0.8333, 0.1086], ["Si", 0.1667, 1.0, 0.1086], ["Si", 0.3333, 0.3333, 0.1086], ["Si", 0.5, 0.6667, 0.1086], ["Si", 0.5, 0.1667, 0.1086], ["Si", 0.6667, 0.5, 0.1086], ["Si", 0.8333, 0.8333, 0.1086], ["Si", 0.6667, 1.0, 0.1086], ["Si", 0.8333, 0.3333, 0.1086], ["Si", 0.0, 0.6667, 0.1086], ["Si", 0.0, 0.1667, 0.1086], ["C", 0.1667, 0.6667, 0.1222], ["C", 0.3333, 0.0, 0.1222], ["C", 0.1667, 0.1667, 0.1222], ["C", 0.3333, 0.5, 0.1222], ["C", 0.5, 0.8333, 0.1222], ["C", 0.5, 0.3333, 0.1222], ["C", 0.6667, 0.6667, 0.1222], ["C", 0.8333, 0.0, 0.1222], ["C", 0.6667, 0.1667, 0.1222], ["C", 0.8333, 0.5, 0.1222], ["C", 0.0, 0.8333, 0.1222], ["C", 0.0, 0.3333, 0.1222], ["Si", 0.1667, 0.6667, 0.1629], ["Si", 0.3333, 0.0, 0.1629], ["Si", 0.1667, 0.1667, 0.1629], ["Si", 0.3333, 0.5, 0.1629], ["Si", 0.5, 0.8333, 0.1629], ["Si", 0.5, 0.3333, 0.1629], ["Si", 0.6667, 0.6667, 0.1629], ["Si", 0.8333, 0.0, 0.1629], ["Si", 0.6667, 0.1667, 0.1629], ["Si", 0.8333, 0.5, 0.1629], ["Si", 0.0, 0.8333, 0.1629], ["Si", 0.0, 0.3333, 0.1629], ["C", 1.0, 0.5, 0.1763], ["C", 0.1667, 0.8333, 0.1763], ["C", 0.0, 0.0, 0.1763], ["C", 0.1667, 0.3333, 0.1763], ["C", 0.3333, 0.6667, 0.1763], ["C", 0.3333, 0.1667, 0.1763], ["C", 0.5, 0.5, 0.1763], ["C", 0.6667, 0.8333, 0.1763], ["C", 0.5, 1.0, 0.1763], ["C", 0.6667, 0.3333, 0.1763], ["C", 0.8333, 0.6667, 0.1763], ["C", 0.8333, 0.1667, 0.1763], ["Si", 1.0, 0.5, 0.2171], ["Si", 0.1667, 0.8333, 0.2171], ["Si", 0.0, 0.0, 0.2171], ["Si", 0.1667, 0.3333, 0.2171], ["Si", 0.3333, 0.6667, 0.2171], ["Si", 0.3333, 0.1667, 0.2171], ["Si", 0.5, 0.5, 0.2171], ["Si", 0.6667, 0.8333, 0.2171], ["Si", 0.5, 1.0, 0.2171], ["Si", 0.6667, 0.3333, 0.2171], ["Si", 0.8333, 0.6667, 0.2171], ["Si", 0.8333, 0.1667, 0.2171], ["C", 0.1667, 0.6667, 0.2307], ["C", 0.3333, 0.0, 0.2307], ["C", 0.1667, 0.1667, 0.2307], ["C", 0.3333, 0.5, 0.2307], ["C", 0.5, 0.8333, 0.2307], ["C", 0.5, 0.3333, 0.2307], ["C", 0.6667, 0.6667, 0.2307], ["C", 0.8333, 0.0, 0.2307], ["C", 0.6667, 0.1667, 0.2307], ["C", 0.8333, 0.5, 0.2307], ["C", 0.0, 0.8333, 0.2307], ["C", 0.0, 0.3333, 0.2307], ["H", 0.1667, 0.6667, 0.2538], ["H", 0.3333, 0.0, 0.2538], ["H", 0.1667, 0.1667, 0.2538], ["H", 0.3333, 0.5, 0.2538], ["H", 0.5, 0.8333, 0.2538], ["H", 0.5, 0.3333, 0.2538], ["H", 0.6667, 0.6667, 0.2538], ["H", 0.8333, 0.0, 0.2538], ["H", 0.6667, 0.1667, 0.2538], ["H", 0.8333, 0.5, 0.2538], ["H", 0.0, 0.8333, 0.2538], ["H", 0.0, 0.3333, 0.2538], ["Si", 0.388, 0.2439, 0.7359], ["O", 0.8076, 0.6432, 0.6247], ["O", 0.059, 0.7171, 0.9275], ["Si", 0.7466, 0.5489, 0.9004], ["O", 0.7992, 0.407, 0.8204], ["Nd", 0.7281, 0.4161, 0.7174], ["O", 0.1666, 0.0248, 0.8639], ["O", 0.181, 0.8668, 0.9672], ["O", 0.4569, 0.17, 0.8617], ["Si", 0.0905, 0.164, 0.648], ["O", 0.6499, 0.3039, 0.9655], ["O", 0.5873, 0.4095, 0.8923], ["O", 0.5114, 0.8258, 0.6746], ["O", 0.316, 0.929, 0.8332], ["O", 0.9521, 0.8395, 0.6759], ["O", 0.0673, 0.1757, 0.8969], ["O", 0.767, 0.8982, 0.7007], ["O", 0.3609, 0.7945, 0.8764], ["O", 0.7582, 0.6464, 0.7151], ["O", 0.0825, 0.8406, 0.7867], ["O", 0.5977, 0.7368, 0.7806], ["Si", 0.6616, 0.5678, 0.6455], ["O", 0.4867, 0.9714, 0.6272], ["O", 0.3193, 0.6665, 0.9654], ["Si", 0.9802, 0.7855, 0.7582], ["O", 0.1584, 0.3211, 0.9647], ["O", 0.4682, 0.226, 0.7069], ["O", 0.9787, 0.4949, 0.6245], ["O", 0.3731, 0.7746, 0.7786], ["O", 0.7092, 0.255, 0.762], ["Nd", 0.0747, 0.0561, 0.7912], ["Si", 0.507, 0.1642, 0.9523], ["Si", 0.145, 0.0827, 0.8957], ["O", 0.9993, 0.9347, 0.7444], ["Si", 0.732, 0.717, 0.7944], ["O", 0.3665, 0.1689, 0.965], ["Si", 0.8494, 0.4662, 0.6481], ["O", 0.6701, 0.5739, 0.8137], ["O", 0.4455, 0.6288, 0.9201], ["Nd", 0.3153, 0.7703, 0.9237], ["O", 0.9713, 0.6135, 0.668], ["Nd", 0.3087, 0.8833, 0.7332], ["O", 0.8553, 0.8664, 0.8081], ["Nd", 0.2236, 0.3885, 0.9204], ["O", 0.1386, 0.8358, 0.6309], ["O", 0.8433, 0.6334, 0.8736], ["Nd", 0.5972, 0.3273, 0.7987], ["O", 0.5125, 0.8825, 0.7252], ["Nd", 0.377, 0.0987, 0.6638], ["O", 0.8881, 0.7037, 0.9649], ["Si", 0.5772, 0.6492, 0.9404], ["O", 0.5012, 0.0156, 0.9647], ["Si", 0.7698, 0.1415, 0.7593], ["O", 0.2649, 0.2945, 0.7319], ["O", 0.1548, 0.308, 0.6273], ["O", 0.3222, 0.094, 0.7536], ["O", 0.8468, 0.342, 0.6698], ["Nd", 0.9188, 0.6305, 0.8288], ["Si", 0.4739, 0.2416, 0.8932], ["O", 0.3599, 0.6893, 0.6267], ["Si", 0.2401, 0.6157, 0.7935], ["O", 0.0973, 0.951, 0.918], ["O", 0.3401, 0.1796, 0.6243], ["Nd", 0.0039, 0.1231, 0.7183], ["Si", 0.0666, 0.7862, 0.6646], ["O", 0.9323, 0.1628, 0.7667], ["O", 0.317, 0.2177, 0.9032], ["O", 0.2306, 0.6132, 0.7313], ["O", 0.0074, 0.025, 0.6263], ["O", 0.2926, 0.5027, 0.7866], ["Si", 0.5029, 0.8304, 0.6405], ["O", 0.8198, 0.1635, 0.6253], ["O", 0.7009, 0.4678, 0.666], ["O", 0.8243, 0.4714, 0.9183], ["O", 0.6465, 0.8436, 0.6245], ["O", 0.0842, 0.5681, 0.7788], ["O", 0.7035, 0.6471, 0.9211], ["O", 0.5106, 0.8431, 0.8262], ["O", 0.1835, 0.147, 0.6732], ["O", 0.762, 0.0939, 0.7251], ["Si", 0.5417, 0.8496, 0.7918], ["O", 0.2128, 0.874, 0.6848], ["Si", 0.069, 0.5606, 0.7429], ["O", 0.7046, 0.349, 0.6244], ["O", 0.0075, 0.9722, 0.9647], ["Si", 0.9865, 0.5424, 0.9309], ["O", 0.1098, 0.5211, 0.9147], ["O", 0.9636, 0.172, 0.6691], ["O", 0.5179, 0.499, 0.626], ["O", 0.9408, 0.4228, 0.7289], ["Nd", 0.4054, 0.5494, 0.7445], ["Si", 0.6381, 0.9473, 0.7006], ["O", 0.9828, 0.4879, 0.9642], ["Si", 0.3587, 0.8073, 0.8427], ["O", 0.6779, 0.0771, 0.6757], ["Si", 0.7893, 0.7626, 0.6906], ["O", 0.6505, 0.008, 0.7806], ["O", 0.2284, 0.6568, 0.827], ["O", 0.0441, 0.7046, 0.7373], ["O", 0.8157, 0.6722, 0.7692], ["O", 0.5221, 0.389, 0.752], ["O", 0.3046, 0.1589, 0.8157], ["Si", 0.8243, 0.1887, 0.6592], ["O", 0.5117, 0.5104, 0.9636], ["Si", 0.0381, 0.8457, 0.9474], ["Si", 0.3073, 0.0697, 0.8431], ["O", 0.661, 0.6846, 0.6666], ["O", 0.646, 0.7956, 0.9619], ["O", 0.5102, 0.1528, 0.9178]]}, "definitions": "The barrier for holes is the channel's valence edge less the insulator's, and that for electrons is the insulator's conduction edge less the channel's. By our own rule, the glass's valence edge passes over one filled level for every 20 anions, which in oxides usually puts it 0.2 to 0.7 eV under the highest, and with nitrogen can put it further. Its conduction edge passes over up to as many empty levels that are spread over fewer than ten atoms.", "run_times": ["r²SCAN and HSE06 on the channel's crystal in our DFT code (8 atoms): 8 s on 16 vCPUs (Intel Xeon).", "melt, quench and vibrations of the glass with PET-MAD, 6 runs (114 atoms): 889 to 2,690 s each on 4 vCPUs (AMD EPYC, Intel Xeon).", "r²SCAN relaxation of the glass in our DFT code, 6 runs (114 atoms): 213 to 522 s each on 16 vCPUs (AMD EPYC, Intel Xeon).", "levels of the glass in our DFT code, once with HSE06 and twice with dielectric-dependent PBE0, 6 runs (114 atoms): 243 to 444 s each on 16 vCPUs (AMD EPYC, Intel Xeon).", "melt and quench of the insulator on the channel with PET-MAD, 10 runs (277 atoms): 1,425 to 2,249 s each on 16 vCPUs (AMD EPYC).", "r²SCAN relaxation of the stack in our DFT code, 10 runs (373 atoms): 254 to 602 s each on 16 vCPUs (Intel Xeon)."]}